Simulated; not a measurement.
{"formula": "Na3GdBr6", "space_group": "P2_1/c", "property": "effective masses", "method": {"name": "r²SCAN+rVV10 without spin–orbit coupling or phonons, as the bare bands' conductivity masses, averaged over each edge's carriers at 300 K", "program": "The DFT code and BoltzTraP2 26.3.1", "known_error": "We have no test on magnets or on bands as narrow as its electrons', whose masses depend strongly on the functional, and whose real carriers often hop as small polarons."}, "notes": ["A carrier's mass is the harmonic mean over directions.", "The distance to the next band is the least at one k-point, among the states within 0.1 eV of the edge.", "A density-of-states mass is that of one band with both spins which would hold as many carriers.", "Spin–orbit coupling on its heavy atoms can change the masses markedly.", "The moments are held in their order, which a real crystal may have lost at 300 K. Another order, even of nearly the same energy, can halve or double a heavy mass.", "Values are capped at 50 mₑ. A heavier mass is only rough, and the interpolation's noise can make it far too light.", "Coordinates of k are in the reciprocal axes of the conventional cell.", "The remaining notes are on the crystal's structure and ground state.", "The gap of a halide in r²SCAN+rVV10 is typically 25 to 35% too narrow, by our tests.", "r²SCAN+rVV10 can choose the wrong magnetic order, or give one to a crystal that really has none."], "caution": "Some of these results are doubtful; see the notes after them.", "values": {"electron_mass_mₑ": "over 50", "electron_masses_by_direction_mₑ": {"at 5° from the normal to the bc plane": "over 50", "at 5° from c": "over 50", "along b": "over 50"}, "electron_density_of_states_mass_mₑ": 31, "effective_density_of_conduction_states_at_300_K_per_cm3": 4.3e+21, "conduction_bottom_at": "zone-boundary point k = (0.5, 0, 0)", "distance_to_the_next_conduction_band_of_its_spin_eV": 0.0, "distance_to_the_conduction_bottom_of_the_other_spin_eV": 1.07, "hole_mass_mₑ": 1.9, "hole_masses_by_direction_mₑ": {"at 4° from the normal to the ab plane": 0.87, "at 4° from a": 4.0, "along b": 5.8}, "hole_density_of_states_mass_mₑ": 1.5, "effective_density_of_valence_states_at_300_K_per_cm3": 4.7e+19, "valence_top_at": "Γ", "distance_to_the_next_valence_band_of_its_spin_eV": 0.05, "distance_to_the_valence_top_of_the_other_spin_eV": 0.11}, "structure": {"cell": {"a": 7.068, "b": 7.68, "c": 12.685, "beta": 122.8}, "sites": [["Na", "2a", 0, 0, 0], ["Na", "4e", 0.2037, 0.0966, 0.7426], ["Gd", "2d", 0.5, 0, 0.5], ["Br", "4e", 0.1029, 0.1793, 0.4282], ["Br", "4e", 0.2555, 0.6862, 0.4219], ["Br", "4e", 0.4072, 0.0593, 0.2558]], "relaxed_in": "r²SCAN+rVV10", "starting_structure": "a calculated one from the Materials Project"}, "ground_state": {"method": "r²SCAN+rVV10", "program": "dft", "energy_above_hull_meV_per_atom": 19, "magnetic_order": "ferromagnetic", "kind_of_order_is_decided_in_this_method": false}, "notes_on_the_results": {"notes": ["Electrons, whose edge lies at the zone-boundary point k = (0.5, 0, 0): 3200 mₑ at 5° from the normal to the bc plane, 4500 at 5° from c and 4700 along b, with a harmonic mean of 4000. Their density-of-states mass, that of one band with both spins which would hold as many carriers as all their valleys do, is 30.9 mₑ. Two bands of one spin meet at the edge. The other spin's edge lies about 1.07 eV higher.", "HSE06 puts the conduction bottom at Γ, so the electrons' masses may differ from these.", "The conduction bottom is probably gadolinium's empty 4f level, as it chiefly was in 161 of the 162 similar crystals with such heavy electrons whose edges we analysed. The electrons' masses then depend strongly on where that level falls, and in one repeat a second code's was nearly three times as heavy.", "The remaining notes are on the crystal's structure and ground state.", "The magnetic order is undecided, since the lowest states are too close to rank with confidence. The spins lie 7.1 Å or more apart and hardly couple, so they would be paramagnetic at all but the lowest temperatures.", "The gap depends on the order: in r²SCAN+rVV10 and on the same k-points, another state, with opposed spins and no net moment, has a gap that is 0.05 eV wider."]}, "run_times": {"this_property": ["r²SCAN+rVV10 single point with band energies, 6 runs (20 atoms, 72 k-points, spin-polarised): from 20 s (bands at 5 k-points) to 81 s (bands at 320 k-points) on 16 vCPUs (AMD EPYC), summing to 5.5 min.", "BoltzTraP2, band interpolation and Boltzmann transport (20 atoms, 34 bands, 479 irreducible k-points): 25 s on 4 vCPUs (AMD EPYC).", "Together these used 90 vCPU-minutes."]}}